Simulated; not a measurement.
{"formula": "Ag2HgGeTeS3", "space_group": "Cm", "property": "phonon spectrum", "method": {"name": "harmonic phonons by finite displacements in r²SCAN+rVV10", "program": "The DFT code for the forces and phonopy 4.13 for the dynamical matrices, with our own scripts for the force constants, their interpolation and the sums", "known_error": "In our tests of r²SCAN on insulators without moments, the highest optical frequency at Γ, without any longitudinal shift, was typically 1.3% from the measured one (91 crystals) and the entropy at 298 K 1.2% (62), with nine in ten within about 6 and 4%, but one soft polar mode was 30% too low. Those tests had phonopy's usual interpolation, and not this one, which hasn't been tested against measurement. It's least sure for the softest sound waves, which it can make too stiff or too soft, and so for the displacements, above all in layers, chains or molecules."}, "notes": ["The force constants are from frozen waves at 6 distinct wavevectors, on a superlattice that is at least 11 Å across. The softest waves were calculated again with more k-points.", "The band gap in r²SCAN+rVV10 is too small for Born charges, so the LO–TO splitting is left out near Γ, and the top of each band of modes may be too low. So may the highest frequency, and any gap between the bands may be too wide or not be real.", "The sums over the modes are given whether or not the crystal survives to each temperature, and leave out anharmonicity and thermal expansion.", "An instability between the calculated wavevectors could be missed, as could a weak one to a uniform strain.", "The Debye temperature is that of a Debye spectrum with the same mean frequency, and can lie far from the usual one, which rests on the sound waves.", "Wavevectors q are in the reciprocal axes of the conventional cell.", "The values leave out spin–orbit coupling.", "The remaining notes are on the crystal's structure and ground state.", "r²SCAN+rVV10 puts Cu's and Ag's filled d levels too high, so such a compound's gap is typically 0.6 to 1.1 eV too narrow, and can close."], "caution": "Some of these results are doubtful; see the notes after them.", "structure": {"cell": {"a": 8.299, "b": 7.956, "c": 7.139, "beta": 124.1}, "sites": [["Ag", "4b", 0, 0.1998, 0], ["Hg", "2a", 0.4423, 0, 0.477], ["Ge", "2a", 0.9406, 0, 0.4612], ["Te", "2a", 0.3139, 0, 0.7557], ["S", "2a", 0.8216, 0, 0.6726], ["S", "4b", 0.3535, 0.2756, 0.2332]], "relaxed_in": "r²SCAN+rVV10", "starting_structure": "a calculated one from the Open Quantum Materials Database"}, "values": {"has_imaginary_modes": false, "highest_frequency_cm-1": 384, "optical_frequencies_at_gamma_cm-1": [15, 31, 42, 43, 63, 64, 98, 102, 128, 134, 154, 198, 205, 216, 225, 246, 265, 267, 340, 344, 377], "frequencies_at_zone_boundary_cm-1": {"q = (0, 0, 1/2)": [18, 25, 26, 30, 30, 39, 57, 62, 85, 96, 113, 132, 134, 146, 198, 205, 213, 236, 250, 259, 265, 348, 348, 384], "q = (1, 0, 0)": [18, 25, 26, 30, 36, 41, 54, 58, 82, 104, 114, 119, 140, 143, 191, 217, 222, 230, 235, 262, 272, 346, 349, 382], "q = (1, 0, 1/2)": [19, 27, 27, 31, 38, 48, 49, 63, 87, 97, 114, 129, 137, 148, 194, 209, 210, 225, 234, 260, 282, 346, 347, 382], "q = (1/2, 1/2, 1/2)": [20, 29, 34, 38, 38, 52, 57, 64, 85, 97, 115, 124, 133, 149, 196, 207, 208, 237, 246, 258, 272, 340, 359, 382], "q = (1/2, 1/2, 0)": [24, 28, 34, 36, 42, 51, 57, 65, 77, 99, 119, 125, 132, 151, 193, 203, 207, 241, 249, 260, 271, 341, 362, 378]}, "dispersion_cm-1": {"(ζ, 0, 0)": {"ζ = 0": [0, 0, 0, 15, 31, 42, 43, 63, 64, 98, 102, 128, 134, 154, 198, 205, 216, 225, 246, 265, 267, 340, 344, 377], "ζ = 1/4*": [14, 17, 18, 32, 40, 41, 48, 64, 65, 99, 104, 127, 135, 154, 199, 201, 213, 231, 249, 260, 269, 344, 346, 378], "ζ = 1/2*": [18, 24, 25, 38, 38, 49, 60, 63, 75, 99, 109, 126, 132, 153, 200, 203, 212, 234, 248, 256, 272, 349, 350, 379], "ζ = 3/4*": [18, 25, 26, 36, 36, 47, 56, 61, 81, 101, 112, 125, 132, 150, 194, 210, 219, 234, 236, 263, 271, 348, 350, 381], "ζ = 1": [18, 25, 26, 30, 36, 41, 54, 58, 82, 104, 114, 119, 140, 143, 191, 217, 222, 230, 235, 262, 272, 346, 349, 382]}, "(0, ζ, 0)": {"ζ = 0": [0, 0, 0, 15, 31, 42, 43, 63, 64, 98, 102, 128, 134, 154, 198, 205, 216, 225, 246, 265, 267, 340, 344, 377], "ζ = 1/4*": [15, 16, 21, 28, 33, 44, 46, 61, 68, 96, 106, 129, 134, 153, 198, 202, 215, 227, 249, 264, 270, 337, 351, 377], "ζ = 1/2*": [21, 27, 29, 31, 37, 49, 51, 63, 75, 96, 111, 126, 138, 149, 195, 204, 215, 227, 250, 263, 272, 338, 357, 378], "ζ = 3/4*": [23, 27, 28, 32, 34, 45, 53, 62, 80, 101, 116, 118, 141, 144, 192, 213, 218, 227, 244, 262, 272, 342, 354, 381], "ζ = 1": [18, 25, 26, 30, 36, 41, 54, 58, 82, 104, 114, 119, 140, 143, 191, 217, 222, 230, 235, 262, 272, 346, 349, 382]}, "(0, 0, ζ)": {"ζ = 0": [0, 0, 0, 15, 31, 42, 43, 63, 64, 98, 102, 128, 134, 154, 198, 205, 216, 225, 246, 265, 267, 340, 344, 377], "ζ = 1/8*": [10, 10, 16, 20, 33, 40, 44, 63, 64, 98, 104, 129, 134, 153, 199, 203, 216, 227, 247, 264, 267, 342, 344, 378], "ζ = 1/4*": [15, 19, 21, 27, 35, 38, 54, 63, 66, 98, 108, 131, 134, 151, 201, 202, 214, 231, 248, 262, 266, 344, 346, 380], "ζ = 3/8*": [17, 24, 25, 29, 31, 39, 57, 62, 78, 97, 111, 132, 134, 147, 199, 204, 213, 234, 249, 260, 266, 347, 347, 383], "ζ = 1/2": [18, 25, 26, 30, 30, 39, 57, 62, 85, 96, 113, 132, 134, 146, 198, 205, 213, 236, 250, 259, 265, 348, 348, 384]}}, "density_of_states": {"bin_width_cm-1": 20, "percent_of_modes": [2, 18, 10, 6, 6, 5, 8, 4, 0, 4, 8, 5, 6, 6, 0, 0, 1, 7, 2, 2]}, "mean_frequency_cm-1": 155, "mean_frequency_by_element_cm-1": {"Ag": 72, "Hg": 54, "Ge": 195, "Te": 111, "S": 245}, "debye_temperature_of_the_mean_frequency_K": 297, "widest_gap_cm-1": 55, "branch_groups": [{"branches": 9, "range_cm-1": [0, 87], "kinetic_energy_percent": {"Ag": 51, "Hg": 28}}, {"branches": 5, "range_cm-1": [96, 154], "kinetic_energy_percent": {"Te": 37, "Ge": 22, "Ag": 20, "S": 13}}, {"branches": 7, "range_cm-1": [191, 282], "kinetic_energy_percent": {"S": 78, "Ge": 10}}, {"branches": 2, "range_cm-1": [337, 362], "kinetic_energy_percent": {"S": 79, "Ge": 21}}, {"branches": 1, "range_cm-1": [377, 384], "kinetic_energy_percent": {"S": 69, "Ge": 31}}], "zero_point_energy_meV_per_atom": 28.8, "vibrational_free_energy_meV_per_atom": {"50 K": 27, "100 K": 19, "200 K": -8, "298 K": -46, "600 K": -205, "1000 K": -475}, "vibrational_entropy_J_per_K_mol_atoms": {"50 K": 9.6, "100 K": 19.0, "200 K": 32.5, "298 K": 41.5, "600 K": 58.3, "1000 K": 70.9}, "isochoric_heat_capacity_J_per_K_mol_atoms": {"50 K": 10.6, "100 K": 16.6, "200 K": 21.8, "298 K": 23.4, "600 K": 24.5, "1000 K": 24.8}, "isochoric_specific_heat_at_298_K_J_per_g_K": 0.262, "mean_on_site_force_constant_N_per_m": {"Ag": 51, "Hg": 61, "Ge": 214, "Te": 116, "S": 128}, "rms_displacement_along_one_axis_at_298_K_Å": {"Ag": 0.199, "Hg": 0.188, "Ge": 0.111, "Te": 0.143, "S": 0.138}, "rms_displacement_along_one_axis_at_0_K_Å": {"Ag": 0.057, "Hg": 0.049, "Ge": 0.043, "Te": 0.043, "S": 0.056}, "rms_displacement_by_axis_at_298_K_Å": {"Ag": {"a": 0.186, "b": 0.221, "c": 0.186}, "Hg": {"a": 0.156, "b": 0.199, "c": 0.172}, "Ge": {"a": 0.108, "b": 0.112, "c": 0.11}, "Te": {"a": 0.128, "b": 0.173, "c": 0.135}, "S": {"a": 0.136, "b": 0.142, "c": 0.13}}}, "ground_state": {"method": "r²SCAN+rVV10", "program": "dft", "energy_above_hull_meV_per_atom": 41, "magnetic_order": "none"}, "notes_on_the_results": {"notes": ["For the interpolation, each force constant is shared among its pair's periodic images, with weights that fall as the seventh power of their distance, and the shares are then adjusted to meet Born and Huang's conditions of rotational invariance and zero stress. That leaves the modes at the superlattice's own wavevectors as they were calculated.", "With so small a gap the electrons are smeared by 0.15 eV, as a metal's are, which can put some of them across it.", "The zone's boundary is listed only where a wave doubles the cell. The softest mode there has 56% of its kinetic energy on Hg, 28% on Ag and 10% on Te, and moves the atoms mostly along b. Hg moves furthest.", "The dispersion's lines are in the reciprocal axes of the conventional cell, and run from Γ up to the wave that doubles the primitive cell. A point with * is interpolated, which is least sure for the lowest branches, and can make a real mode imaginary, or an imaginary one real. Without the LO–TO splitting, its longitudinal modes may be too low at ζ = 0, and any interpolated point is less sure."]}, "run_times": {"this_property": ["r²SCAN+rVV10 single point, 114 runs: from 20 s (8 atoms, 576 k-points) to 2.4 min (16 atoms, 576 k-points) on 16 vCPUs, summing to 2.0 h.", "r²SCAN+rVV10 single point, 25 runs: from 4 s (8 atoms, 576 k-points) to 7 s (16 atoms, 576 k-points) on one H100 GPU, summing to 1.9 min.", "r²SCAN+rVV10 single point, 25 runs: from 52 s (8 atoms, 576 k-points) to 5.3 min (16 atoms, 288 k-points) on 4 vCPUs, summing to 66 min.", "phonopy, phonon spectrum and thermal properties from given force constants (8 atoms): 2 s on 4 vCPUs (AMD EPYC).", "phonopy, phonon spectrum and thermal properties from given force constants (8 atoms): 2 s on 1 vCPU (Intel Xeon).", "phonopy, phonon density of states from given force constants (8 atoms): 1 s on 1 vCPU (Intel Xeon).", "phonopy, phonon dispersion from given force constants (8 atoms): 1 s on 1 vCPU (Intel Xeon).", "Together these used 37 vCPU-hours and 1.9 min of an H100."]}}